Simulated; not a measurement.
{"formula": "Ag2HgSiS4", "space_group": "I-42m", "property": "doping limits", "method": {"name": "r²SCAN supercells of the charged native defects, at one k-point, corrected for their size, and set against HSE06's band edges", "program": "VASP 6.6.1, with our DFT code for the band edges and the permittivity, and pydefect 0.10.1 for the correction", "known_error": "Where two crystals' limits differed by 0.75 eV or more, the one with the lower value had reached the higher measured carrier density in 26 of 26 p-type pairs, mostly against three oxides, and 36 of 47 n-type ones, and in wide gaps the limits can be too hopeful by 0.7 eV or more."}, "notes": ["The limits are from vacancies of Ag, Hg, Si and S; the vacancy of a whole SiS₄ ion; interstitial Ag, Hg, Si and S; the antisites S on Ag, S on Hg, S on Si, Ag on S, Hg on S, Hg on Ag, Si on Ag, Si on Hg, Ag on Hg and Si on S. Net charges are in brackets, with any spin. With its electrons paired, each is taken at its usual charges, or, if it has none, at growing charges of both signs, up to one that is too great for it, and beyond 4 only as far as its ions' full charges lead. Unpaired electrons are tried where one of those states has a level for them. A listed state needn't be the defect's stable one anywhere in the gap, and at a high charge may include carriers that the host traps beside it. No molecular ion was calculated as an interstitial. The supercell has 48 atoms, and its images lie 10.5 Å apart. There, at one mean-value k-point, away from Γ, VASP relaxed 59 defect structures with PBEsol, and then, with r²SCAN, each defect's best at each charge that it held. A relaxation stops, often at its first step in the second functional, once it is predicted to gain under 4 meV more in the first or 8 meV in the second, and that gain is counted. One that runs out of steps may have up to 50 meV left. The size correction (after Kumagai and Oba) uses a static permittivity of 9.4 to 15.1 by axis.", "A limit is the Fermi level at which the first of these native defects costs nothing, and says nothing of whether a dopant dissolves or is shallow.", "The remaining notes are on the crystal's structure and ground state.", "r²SCAN puts Cu's and Ag's filled d levels too high, so such a compound's gap is typically 0.6 to 1.1 eV too narrow, and can close."], "caution": "The crystal's structure or ground state is in some doubt; see the notes after the results.", "structure": {"cell": {"a": 5.567, "c": 11.573}, "sites": [["Ag", "4d", 0, 0.5, 0.25], ["Hg", "2a", 0, 0, 0], ["Si", "2b", 0, 0, 0.5], ["S", "8i", 0.2155, 0.2155, 0.3873]], "relaxed_in": "r²SCAN", "starting_structure": "a calculated one, made by putting other elements into a structure from the Materials Project or the Crystallography Open Database and relaxing it with the learned potential PET-OMat"}, "values": {"host_band_gap_eV": 1.53, "p_type_limit_above_valence_band_eV": 0.36, "n_type_limit_below_conduction_band_eV": 0.43, "growth_for_these_limits": "the best for each doping"}, "ground_state": {"method": "r²SCAN", "program": "our DFT code", "energy_above_hull_meV_per_atom": 10, "magnetic_order": "none"}, "notes_on_the_results": {"notes": ["Aligned by the mean electrostatic potential, HSE06's valence-band top lies 0.49 eV below r²SCAN's, and its conduction-band bottom 0.24 eV above r²SCAN's, whose gap is 0.80 eV with the supercell's settings. These values leave out spin–orbit coupling, which hardly changes the ground state's gap. The chemical potentials are bounded by the crystal's competing phases, calculated in our DFT code with r²SCAN at 0 K. Any lower form of its own formula is ignored. These energies put the crystal 2 meV per atom above its competing phases of other formulas, which is within the functional's error, so it is taken as level with them, which narrows the chemical potentials' range or fixes them.", "p-type limit: 0.36 eV, counted from the valence-band top into the gap. With the Fermi level there, Hg on Ag (+) costs nothing. This is with chemical potentials, counted from the elements at 0 K, of −0.26 eV for Ag, −0.48 eV for Hg, −2.33 eV for Si and 0.00 eV for S, in equilibrium with elemental S, solid HgS from the Materials Project, solid Ag₄HgSi₂S₇ (structure by analogy) and solid Ag₈SiS₆ from the Materials Project. The limit depends on how stable solid Ag₄HgSi₂S₇ really is, for which only a predicted structure was used.", "In that growth, with the Fermi level at the valence-band top, the formation energies, in the order in which the donors would pin it, are −0.36 eV for Hg on Ag (+), 0.26 eV for interstitial Hg (2+), 0.51 eV for Si on Ag (3+), 1.21 eV for the SiS₄ vacancy (4+), 0.32 eV for interstitial Ag (+), 0.81 eV for the S vacancy (2+), 0.86 eV for Hg on S (2+), 1.37 eV for Ag on S (3+), 0.92 eV for Si on Hg (2+), 0.56 eV for S on Ag (+), 1.19 eV for S on Si (2+), 2.18 eV for Ag on S (2+, spin 1/2), 2.44 eV for interstitial Si (2+), 1.49 eV for S on Hg (+, spin 1/2), 1.63 eV for S on Si (+, spin 1/2), 1.75 eV for Hg on S (+, spin 1/2), 1.97 eV for Si on Hg (+, spin 1/2) and 1.98 eV for Ag on S (+). Where a defect costs more at a greater charge, by these energies it never takes that charge with the Fermi level in the gap. For interstitial Si (+) there is only a rough estimate from PBEsol, by which it would pin the Fermi level later. Hg on Ag (+) has 4 S at 2.59 Å, where Ag had 4 S at 2.54 Å.", "n-type limit: 0.43 eV, counted from the conduction-band bottom into the gap. With the Fermi level there, Ag on Hg (−) costs nothing. This is with chemical potentials, counted from the elements at 0 K, of −0.05 eV for Ag, 0.00 eV for Hg, −1.32 eV for Si and −0.48 eV for S, in equilibrium with elemental Hg, solid HgS from the Materials Project, solid Ag₄HgSi₂S₇ (structure by analogy) and solid SiS₂ from the Materials Project. The limit depends on how stable solid Ag₄HgSi₂S₇ really is, for which only a predicted structure was used.", "In that growth, with the Fermi level at the conduction-band bottom, the formation energies, in the order in which the acceptors would pin it, are −0.43 eV for Ag on Hg (−), −0.32 eV for the Ag vacancy (−), −0.06 eV for the Hg vacancy (2−), 2.95 eV for the Si vacancy (4−), 1.57 eV for the S vacancy (2−), 2.73 eV for the Si vacancy (3−, spin 1/2), 1.22 eV for the Hg vacancy (−, spin 1/2), 2.60 eV for interstitial S (2−), 1.34 eV for the S vacancy (−, spin 1/2), 3.52 eV for Si on S (2−), 1.87 eV for Ag on S (−), 2.63 eV for interstitial S (−, spin 1/2) and 2.99 eV for Si on S (−, spin 1/2). Where a defect costs more at a greater charge, by these energies it never takes that charge with the Fermi level in the gap. For Ag on S (3−), Hg on S (2−), Hg on S (4−) and Hg on S (−) there is only a rough estimate from PBEsol, by which each would pin the Fermi level later. Ag on Hg (−) has 4 S at 2.55 Å, where Hg had 4 S at 2.59 Å.", "Interstitial Si (4+), interstitial Si (3+), S on Ag (3+), S on Ag (2+), S on Hg (4+), S on Hg (2+), S on Hg (3+), Hg on S (4+) and Hg on S (3+) are left out, since each doesn't hold that charge here, and takes electrons from the valence band or from distant atoms. Whether a defect holds a charge was tested only in PBEsol or r²SCAN, so a state that is left out might be held with the Fermi level between r²SCAN's band edge and HSE06's. The p-type limit lies beyond r²SCAN's own band edge, so such a state could pin the Fermi level sooner. A hole or an electron in a wide orbital that is made of a band's own states is taken to move with that band's edge from r²SCAN to HSE06. The formation energies above include that change, which is 0.49 eV for S on Hg (+, spin 1/2), 0.49 eV for Ag on S (2+, spin 1/2) and 0.49 eV for the Hg vacancy (−, spin 1/2).", "The remaining notes are on the crystal's structure and ground state.", "The crystal lies 10 meV per atom above another structure of this formula, one built by analogy with a form of Cu₂HgSiS₄, in space group Pmn2_1."]}, "run_times": {"this_property": ["Our DFT code, HSE06 single point with band energies (8 atoms, 75 k-points, bands at 3 k-points): 37 s on 16 vCPUs (AMD EPYC).", "Our DFT code, r²SCAN single point with band energies (8 atoms, 147 k-points, bands at 4 k-points): 7 s on 4 vCPUs (AMD EPYC).", "Our DFT code, r²SCAN DFPT Γ-point phonons, permittivity and Born charges with their ground state (8 atoms, 147 k-points, 8×8×8 k-mesh for the density and further k-points of its own for the field's response): 43 s on 16 vCPUs (AMD EPYC).", "Our DFT code, r²SCAN DFPT Γ-point phonons with their ground state (8 atoms, 600 k-points): 47 s on 16 vCPUs (AMD EPYC).", "pydefect, finite-size charge corrections, 93 runs: 2 to 5 s each on 4 vCPUs, summing to 4.6 min.", "Its runs, timed or not, include those on the perfect crystal, and any on an element, but not those behind its hull of competing phases."]}}